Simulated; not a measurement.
{"material": "amorphous Zn₆₄In₃₆ oxide", "nominal_atomic_percent": {"In": 16.51, "O": 54.13, "Zn": 29.36}, "how_its_cells_were_made": "The learned potential PET-MAD-S 1.6 cooled 6 melts of about 97 atoms (starting temperature 3000 to 3300 K) at 68 to 590 K/ps, with its pressure corrected to DFT's, to 45% of their starting temperature, and then to 300 K in a few ps. VASP, in r²SCAN+rVV10 without spin, then relaxed each glass's atoms and volume at 0 K. Springs kept the hot anions from pairing. So fast a quench leaves more disorder than a real glass has, and the composition may really crystallise or unmix.", "cells": 6, "density": {"method": "The volume that VASP's r²SCAN+rVV10 gave after the learned potential's quench.", "known_error": "It was 4% from the measured density (root mean square) in 45 oxide glasses and dense films.", "g_per_cm3": 6.13}, "thermal_conductivity": {"method": "Calculated by the harmonic theory of Allen and Feldman, in r²SCAN+rVV10 without spin, by our plane-wave PAW DFT code. That relaxed each cell's atoms again at its volume, to 0.003 eV/Å, and found its force constants by perturbation theory, at 500 eV and Γ. They were interpolated to 4×4×4 wavevectors, with the long-ranged forces of the Born charges. A mode's diffusivity sums its couplings to the others by the heat flux, and we gave that sum's delta function a Gaussian's standard deviation of 0.93 to 0.98 meV, which is four spacings of the lower half of the modes. The modes have Bose–Einstein statistics, and the structure is frozen at every temperature. Anharmonicity, the long free paths of sound waves, any electrons' heat and a film's interfaces are left out.", "known_error": "It usually reads low, and it failed its check on films. For about 55 bulk oxide glasses at room temperature, it gave a median 0.8 of the measured value, and 0.65 to 1.1 for eight in ten. About a quarter of those were measured as diffusivities, which we multiplied by our own heat capacities. For 19 oxide and nitride films the median was 0.8 too, but that range was 0.5 to 1.6, and it predicted the changes between one laboratory's films no better than assuming none. In–Zn and In–Ga–Zn oxides read 0.45 to 0.75, and no oxide of Hf or Zr could be checked. Other temperatures are nearly unchecked, and the cold values can be much lower still, as Si₃N₄'s was at 100 K.", "numerical_tests": "In tests on three to fourteen oxide cells each, other k-points, a higher cutoff or HSE06 moved the value at 300 K by under 2%. Twice the atoms moved Al₂O₃'s by 2%, and SiO₂'s by −1 ± 8%. VASP's force constants, with our own sum, agreed within 3% in two cells.", "at_300_k_w_per_m_k": 0.77, "its_standard_error_over_the_cells": 0.02, "by_cell_at_300_k_w_per_m_k": {"1": 0.798, "2": 0.798, "3": 0.71, "4": 0.775, "5": 0.722, "6": 0.815}, "thermal_diffusivity_at_300_k_mm2_per_s": 0.292, "by_temperature_w_per_m_k": {"100 K": 0.463, "150 K": 0.59, "200 K": 0.675, "250 K": 0.731, "300 K": 0.77, "400 K": 0.815, "500 K": 0.839, "600 K": 0.853}}, "minimum_thermal_conductivity": {"method": "Cahill and Pohl's formula, for comparison, with the speeds of sound from Voigt's averages of VASP's r²SCAN+rVV10 elastic constants. For those a learned potential proposed how the ions follow a strain.", "known_error": "For about 75 oxides and nitrides, the value at 300 K was a median 1.0 times the measured one, and 0.7 to 1.6 for eight in ten. Such cells' Young's moduli average about a fifth under the measured ones, so the speeds are probably a tenth low.", "longitudinal_and_transverse_speeds_km_per_s": [4.99, 2.42], "at_300_k_w_per_m_k": 0.9, "at_high_temperature_w_per_m_k": 1.0}, "thermodynamics": {"method": "Our harmonic sums over the same r²SCAN+rVV10 modes of our DFT code, at constant volume.", "known_error": "They weren't checked against measurements. They leave out anharmonicity, expansion, the glass transition and the configurational entropy.", "heat_capacity_j_per_g_k": {"100 K": 0.205, "150 K": 0.29, "200 K": 0.353, "250 K": 0.398, "300 K": 0.43, "400 K": 0.468, "500 K": 0.489, "600 K": 0.502}, "vibrational_entropy_at_300_k_j_per_k_and_mole_of_atoms": 23.5, "zero_point_energy_mev_per_atom": 57.8}, "vibrations": {"method": "Our sums over the same harmonic r²SCAN+rVV10 modes and Allen–Feldman diffusivities of our DFT code, with the cells pooled. A participation ratio is 1 where all atoms share a mode's energy equally.", "known_error": "They weren't checked against measurements. In four cells of various glasses, VASP's wavenumbers agreed within about 5 cm⁻¹ (root mean square). So small a cell describes the lowest band poorly, and overstates a localised mode's participation ratio.", "columns": ["per cent of the modes", "their mean diffusivity in mm²/s", "per cent of the conductivity at 300 K", "their mean participation ratio at Γ", "per cent of the infrared intensity at Γ, by the Born charges of every cell"], "by_wavenumber_per_cm": {"0 to 50": [2.1, 0.768, 6.8, 0.17, 0.3], "50 to 100": [11.3, 0.423, 20.1, 0.32, 1.4], "100 to 150": [14.3, 0.38, 22.4, 0.34, 2.2], "150 to 200": [9.6, 0.361, 14.0, 0.37, 3.3], "200 to 250": [8.6, 0.255, 8.5, 0.37, 4.8], "250 to 300": [6.3, 0.143, 3.3, 0.29, 8.7], "300 to 350": [6.4, 0.168, 3.7, 0.23, 14.0], "350 to 400": [6.5, 0.199, 4.2, 0.24, 18.9], "400 to 450": [6.7, 0.225, 4.6, 0.25, 17.0], "450 to 500": [6.9, 0.229, 4.5, 0.26, 13.7], "500 to 550": [7.0, 0.22, 3.9, 0.24, 6.7], "550 to 600": [6.7, 0.171, 2.7, 0.2, 4.6], "600 to 650": [5.1, 0.105, 1.1, 0.13, 2.6], "650 to 700": [2.2, 0.047, 0.2, 0.05, 1.4], "700 to 750": [0.3, 0.016, 0.0, 0.02, 0.3]}}, "dielectric_response": {"method": "Perturbation theory in r²SCAN+rVV10 by our DFT code, on a shifted 2×2×2 mesh, with the ions' part from the harmonic modes at Γ. One soft mode can dominate that part in a cell, so these are medians over every cell.", "known_error": "These weren't themselves checked against measurements. In 356 oxide cells both constants were a median 2% above those of a method in VASP, whose static constant erred by about 25% against measured oxides. That one was 1.6 to 1.8 times too high for five of nine films with much La or Zr, and only 0.4 to 0.6 of the four highest measured constants, those of Nb₂O₅, SrTa₂O₆, LaLuO₃ and a bismuth borate.", "electronic_dielectric_constant": 4.54, "static_dielectric_constant": 14.8, "mean_born_charges_e": {"In": 3.18, "O": -2.12, "Zn": 2.11}}, "notes_on_the_results": {"remarks": ["1 of the 6 melts showed Bragg peaks at first, and ended amorphous only when cooled again, faster."]}, "run_times": ["r²SCAN+rVV10 relaxation, perturbation theory with a field and Allen–Feldman sums in our DFT code, 6 runs (96 to 98 atoms): 500 to 865 s each on 16 vCPUs (AMD EPYC)."]}